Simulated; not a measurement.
{"formula": "C12H9AuCl3N3", "space_group": "P-1", "property": "spin–orbit splittings at the band edges", "method": {"name": "r²SCAN with spin–orbit coupling", "program": "dft", "known_error": "In our tests on 11 semiconductors with no atom heavier than tellurium, r²SCAN's split-off energies were typically 5% under the measured ones (in Carrier and Wei, arXiv:cond-mat/0403409), while its gaps are usually too narrow, and its spin splittings have had only one test against measurement (Sakano et al., arXiv:1205.3005)."}, "notes": ["The bands, and so the gap, were made self-consistent with spin–orbit coupling, with no atom moved.", "The crystal has an inversion, which with time reversal keeps every level twofold, so no band's spins are split.", "Coordinates of k are in the reciprocal axes of the conventional cell."], "caution": "The crystal's structure or ground state is in some doubt; see the notes after the results.", "structure": {"cell": {"a": 7.762, "b": 9.791, "c": 9.793, "alpha": 112.44, "beta": 96.3, "gamma": 99.56}, "sites": [["Au", "2i", 0.1956, 0.1913, 0.1516], ["C", "2i", 0.0865, 0.7595, 0.3852], ["C", "2i", 0.1191, 0.7086, 0.4975], ["C", "2i", 0.1228, 0.6813, 0.2436], ["C", "2i", 0.1857, 0.5788, 0.4635], ["C", "2i", 0.1887, 0.5531, 0.2233], ["C", "2i", 0.2428, 0.3198, 0.0377], ["C", "2i", 0.2729, 0.5213, 0.9765], ["C", "2i", 0.3148, 0.4052, 0.8621], ["C", "2i", 0.3275, 0.1436, 0.8135], ["C", "2i", 0.3732, 0.3886, 0.7264], ["C", "2i", 0.3831, 0.1298, 0.6835], ["C", "2i", 0.4066, 0.2532, 0.6388], ["N", "2i", 0.2205, 0.5019, 0.3285], ["N", "2i", 0.2304, 0.4661, 0.0817], ["N", "2i", 0.2938, 0.2808, 0.903], ["H", "2i", 0.0322, 0.8591, 0.407], ["H", "2i", 0.0923, 0.7674, 0.6087], ["H", "2i", 0.1004, 0.7203, 0.1547], ["H", "2i", 0.2122, 0.5343, 0.5474], ["H", "2i", 0.2739, 0.6361, 0.991], ["H", "2i", 0.3076, 0.0553, 0.8547], ["H", "2i", 0.3958, 0.4863, 0.6987], ["H", "2i", 0.4109, 0.0225, 0.6148], ["H", "2i", 0.4515, 0.2384, 0.5342], ["Cl", "2i", 0.104, 0.8111, 0.8959], ["Cl", "2i", 0.1419, 0.0496, 0.2929], ["Cl", "2i", 0.5046, 0.8053, 0.8101]], "relaxed_in": "r²SCAN+rVV10", "starting_structure": "a measured one from the Crystallography Open Database"}, "values": {"r²SCAN_gap_without_the_coupling_eV": 1.61, "r²SCAN_gap_with_the_coupling_eV": 1.66, "valence_top_at": "zone-boundary point k = (0.5, −0.5, 0.5)", "conduction_bottom_at": "zone-boundary point k = (0, 0, 0.5)", "valence_spin_splitting_meV": 0, "valence_spin_splitting_coefficient_α_eV_Å": 0, "conduction_spin_splitting_meV": 0, "conduction_spin_splitting_coefficient_α_eV_Å": 0}, "ground_state": {"method": "r²SCAN+rVV10", "program": "dft", "energy_above_hull_meV_per_atom": 302, "magnetic_order": "none"}, "notes_on_the_results": {"notes": ["Without the coupling, neither edge is a threefold level that lies clear of the other bands, so no split-off energy is given.", "The remaining notes are on the crystal's structure and ground state.", "Its volume ends 5% smaller than in the measured structure from which it began. The calculation leaves out thermal and zero-point expansion.", "In our tests on crystals of molecules, so narrow a gap in r²SCAN+rVV10 was typically 25 to 40% narrower than HSE06's."]}, "run_times": {"this_property": ["r²SCAN single point, 2 runs (56 atoms): 11 s (18 k-points) and 30 s (80 k-points) on 16 vCPUs (Intel Xeon).", "r²SCAN single point with band energies, 2 runs (56 atoms, 18 k-points): 15 s (bands at 29 k-points) and 26 s (bands at 77 k-points) on 16 vCPUs.", "r²SCAN+SOC single point with band energies (56 atoms, 18 k-points, with a search for the band edges over many further k-points): 57 s on 16 vCPUs (Intel Xeon).", "Together these used 37 vCPU-minutes."]}}